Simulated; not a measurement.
{"formula": "MgPtNbO6", "space_group": "P4_2nm", "property": "surface energy and work function", "of": {"face": "(1 1 0)", "termination": "3 O, with Mg2Pt2Nb2O6 at 1.30 Å beneath it as cut"}, "method": {"name": "r²SCAN on a slab", "program": "dft", "known_error": "In our r²SCAN tests on four faces of Fe and Ni, work functions were 0.25 to 1.0 eV too low, and Fe's mean surface energy matched measurement; other magnets' are untested."}, "notes": ["The slab was started in the crystal's magnetic order, and no other was tried at the face.", "The surface stress is rough: in our test on one face of a metal, it went from 0.8 to 1.9 N/m with the mesh and the thickness.", "The cut breaks 3.3 Mg–O (2.06 Å), 3.3 Nb–O (2.00 Å) and 3.3 Pt–O (1.96 Å) bonds per nm², for the two new faces together.", "The slab is bare and stoichiometric. A learned potential (PET-OMat) chose its cut and starting positions, from which r²SCAN relaxed it. A reconstruction may have been missed, and no other thickness was tried.", "The values leave out spin–orbit coupling.", "The remaining notes are on the crystal's structure and ground state.", "Without a U, r²SCAN can turn an insulating oxide or halide with moments into a metal.", "r²SCAN can give a metal moments that are too large, or that the real one lacks, and can choose the wrong order."], "values": {"surface_energy_J_per_m2": 0.93, "work_function_eV": 6.94, "tensile_surface_stress_averaged_over_directions_N_per_m": 1.5, "outer_atoms_move_out_from_slab_middle_A": {"O": 0.05}}, "structure": {"cell": {"a": 4.67, "c": 9.23}, "sites": [["Mg", "2a", 0, 0, 0], ["Pt", "2a", 0, 0, 0.3314], ["Nb", "2a", 0, 0, 0.6702], ["O", "4c", 0.1879, 0.1879, 0.4991], ["O", "4c", 0.1973, 0.1973, 0.1715], ["O", "4c", 0.2041, 0.2041, 0.8237]], "relaxed_in": "r²SCAN", "starting_structure": "a calculated one from the Alexandria database", "slab": {"atoms": 72, "thickness_A": 13.2, "surface_cell": {"a": 6.61, "b": 9.23, "gamma": 90.0}}}, "ground_state": {"method": "r²SCAN", "program": "dft", "energy_above_hull_meV_per_atom": 88, "magnetic_order": "ferromagnetic"}, "notes_on_the_results": {"notes": ["The remaining notes are on the crystal's structure and ground state.", "Spin–orbit coupling takes the ground state's density of states at the Fermi level from 0.27 to 0.48 per eV per atom.", "Spin–orbit coupling takes the ground state's largest spin moment from 0.28 to 0.19 μB."]}, "run_times": {"this_property": ["The learned potential PET-OMat, first guess at the structure, which DFT may not use (18 atoms): 15 s on 4 vCPUs (AMD EPYC).", "The learned potential PET-OMat, screening and relaxations of candidate slabs, 4 runs: from 2.1 min (at most 96 atoms, 1 face) to 8.0 min (at most 96 atoms, 12 faces) on 16 vCPUs (AMD EPYC), summing to 17 min.", "r²SCAN relaxation in a fixed cell, 5 runs (spin-polarised, cell with vacuum): from 1.7 min (36 atoms, 64 k-points, 6 steps) to 7.4 min (72 atoms, 32 k-points, 6 steps) on 16 vCPUs (Intel Xeon), summing to 23 min.", "r²SCAN single point, 9 runs (spin-polarised): from 74 s (18 atoms, 1,152 k-points) to 11 min (72 atoms, 72 k-points, cell with vacuum) on 16 vCPUs (Intel Xeon), summing to 43 min.", "Together these used 22 vCPU-hours.", "These runs were for 5 cuts of its faces together."]}}